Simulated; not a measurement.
{"formula": "Rb2SiTeSeS", "space_group": "C2/m", "property": "Bader charges", "method": {"name": "r²SCAN+rVV10, with Bader's analysis of the density", "program": "our DFT code", "known_error": "In our tests on over 100 crystals, our DFT code's and VASP's mean charges of an element differed by 0.01 e in the median, and by about 0.3 e at most, in perchlorates, where our DFT code's match a calculation with all the electrons."}, "notes": ["A Bader charge is not an oxidation state: in a salt it's usually smaller, and in an alloy it also counts how the atoms share the space.", "Our own script averages the atoms' charges, and gives any maximum of the density on a bond between two like atoms of a non-metal or metalloid to those atoms.", "The values leave out spin–orbit coupling.", "The remaining notes are on the crystal's structure and ground state.", "The gap in r²SCAN+rVV10 is typically 20 to 30% too narrow, by our tests.", "With spin–orbit coupling a gap in r²SCAN+rVV10 is usually too narrow, so it needn't be nearer the real one than the gap without."], "structure": {"cell": {"a": 14.459, "b": 7.171, "c": 10.12, "beta": 126.98}, "sites": [["Rb", "4i", 0.0882, 0, 0.3449], ["Rb", "4i", 0.3193, 0, 0.2064], ["Si", "4i", 0.3913, 0, 0.8277], ["Te", "4i", 0.2001, 0, 0.771], ["Se", "4i", 0.3878, 0, 0.6058], ["S", "4g", 0, 0.2741, 0]], "relaxed_in": "r²SCAN+rVV10", "starting_structure": "a calculated one from the Open Quantum Materials Database"}, "values": {"mean_charges_e": {"Rb": 0.81, "Si": 2.1, "Te": -0.99, "Se": -1.32, "S": -1.43}, "mean_basin_volumes_Å3": {"Rb": 30.4, "Si": 9.4, "Te": 56.1, "Se": 46.0, "S": 37.0}}, "ground_state": {"method": "r²SCAN+rVV10", "program": "our DFT code", "energy_above_hull_meV_per_atom": 12, "magnetic_order": "none"}, "run_times": {"this_property": ["Our DFT code, r²SCAN+rVV10 single point with Bader charges (12 atoms, 96 k-points): 19 s on 16 vCPUs (Intel Xeon)."]}}